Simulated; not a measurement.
{"formula": "BaY(BO3)2", "space_group": "R-3", "property": "orbital make-up of the electronic states", "method": {"name": "r²SCAN, with Löwdin's projections of the states", "program": "our DFT code", "known_error": "In our tests on 61 crystals, our DFT code and VASP agreed within 0.05 eV on a centre and 1 point on a share nine times in ten, but another choice of orbitals often changes a share by 10 to 60% of itself, and typically moves a centre by 0.1 eV, or by 0.3 for an early metal's d and 0.7 for a metal's p."}, "notes": ["Our DFT code projects the states on free atoms' orbitals, made orthogonal by Löwdin's method, and our own script averages over energy, so counts and shares are approximate.", "A shell's centre is the mean energy of the middle 80% of its filled states, over all its element's atoms, and its marks are the means around their 10% and 90% points. Its count includes its share of the bonds, so a formally empty shell has one too.", "What a shell has below the lowest energy that is counted, as in the 2s bands of N, O and F, is left out, so its count can be short.", "Energies are from the Fermi level, and states are counted down to −12 eV, or −17 for Ba 5p. A shell may have gaps between its marks, so its centre is a mean and needn't be a level. Weight in a distant band can pull a mark far out, and the centre too.", "Densities of states are of both spins, and are converged to about 5%, except beside narrow peaks and in dips. Those at the Fermi level are averaged over about 0.1 eV, so beside a steep edge they take in its tail.", "The rest of the states lies in shells that aren't named, such as most elements' outer s, or in no orbital, as between the atoms. Most metals' empty p shells aren't projected on, so their neighbours' counts and shares take in part of that weight.", "The empty d shell of Ba is projected on for the shares, and not for the counts.", "The d shells of Ba and Y are wide enough to take in part of the neighbours' states, so their weight in the filled states and at the Fermi level can be too high.", "These states are calculated without spin–orbit coupling, which would split Ba 5p.", "The remaining notes are on the crystal's structure and ground state.", "r²SCAN can give a metal moments that are too large, or that the real one lacks, and can choose the wrong order."], "caution": "The crystal's structure or ground state is in some doubt; see the notes after the results.", "values": {"filled_shells": {"Ba 5p": {"electrons_per_atom": 5.9, "centre_eV": -10.64, "lower_mark_eV": -10.7, "upper_mark_eV": -10.0}, "Y 4d": {"electrons_per_atom": 1.2, "centre_eV": -3.21, "lower_mark_eV": -5.7, "upper_mark_eV": -1.2}, "B 2p": {"electrons_per_atom": 1.0, "centre_eV": -4.11, "lower_mark_eV": -4.9, "upper_mark_eV": -3.4}, "O 2p": {"electrons_per_atom": 4.9, "centre_eV": -2.57, "lower_mark_eV": -5.2, "upper_mark_eV": -0.8}}, "states_at_the_fermi_level_per_eV_per_atom": 0.56, "mean_states_per_eV_per_atom_in_ranges_from_the_fermi_level": {"−1.5 to 0 eV": 0.72, "−0.3 to 0 eV": 0.34, "0 to 0.3 eV": 0.33, "0 to 1.5 eV": 0.066}, "shares_at_the_fermi_level_percent": {"O 2p": 95, "Y 4d": 2, "Ba 5d": 1, "the rest": 2}, "states_at_the_fermi_level_per_eV_per_atom_of_its_element": {"Ba 5d": 0.084, "Y 4d": 0.1, "B 2p": 0.004, "O 2p": 0.88}}, "structure": {"cell": {"a": 5.284, "c": 17.82}, "sites": [["Ba", "3a", 0, 0, 0], ["Y", "3b", 0, 0, 0.5], ["B", "6c", 0, 0, 0.2426], ["O", "18f", 0.0472, 0.4506, 0.9102]], "relaxed_in": "r²SCAN", "starting_structure": "a calculated one from the Alexandria database"}, "ground_state": {"method": "r²SCAN", "program": "our DFT code", "energy_above_hull_meV_per_atom": 107, "magnetic_order": "ferromagnetic", "kind_of_order_is_decided_in_this_method": false}, "notes_on_the_results": {"notes": ["Within 1.5 eV of the Fermi level the density of states, per eV and atom and averaged over about 0.1 eV, is highest (1.35) at the lower end of that range. Within 1.5 eV of the Fermi level it is lowest (0.000) at the upper end of that range.", "The remaining notes are on the crystal's structure and ground state.", "The magnetic order is undecided, since a rougher run with opposed spins, which are slight within the atomic spheres, ended near or below parallel spins and wasn't followed up.", "The crystal's carriers and moments are those of holes in its anions' p bands. A functional without exact exchange spreads such holes too far, and so can a hybrid on the same symmetric structure. A real crystal would probably trap them, on single anions or in bonds between two, and not be a magnetic metal."]}, "run_times": {"this_property": ["Our DFT code, r²SCAN single point with density of states, 2 runs (10 atoms, 8×8×8 k-mesh, 15×15×15 k-mesh for the density of states, spin-polarised): 55 to 56 s each on 16 vCPUs (AMD EPYC).", "Of these, the runs added for the analysis of the shells (methods run: r²SCAN) used 15 vCPU-minutes.", "Of these, the runs added for the analysis of the Fermi level (methods run: r²SCAN) used 15 vCPU-minutes.", "A calculation may also rest on runs that weren't added for it."]}}